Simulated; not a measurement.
{"formula": "La3Y3MgS8", "space_group": "R-3m", "property": "orbital make-up of the electronic states", "method": {"name": "r²SCAN, with Löwdin's projections of the states", "program": "our DFT code", "known_error": "In our tests on 61 crystals, our DFT code and VASP agreed within 0.05 eV on a centre and 1 point on a share nine times in ten, but another choice of orbitals often changes a share by 10 to 60% of itself, and typically moves a centre by 0.1 eV, or by 0.3 for an early metal's d and 0.7 for a metal's p."}, "notes": ["Our DFT code projects the states on free atoms' orbitals, made orthogonal by Löwdin's method, and our own script averages over energy, so counts and shares are approximate.", "A shell's centre is the mean energy of the middle 80% of its filled states, over all its element's atoms, and its marks are the means around their 10% and 90% points. Its count includes its share of the bonds, so a formally empty shell has one too.", "Energies are from the Fermi level, and states are counted down to −12 eV, or −17 for La 5d, Y 4d and S 3p. A shell may have gaps between its marks, so its centre is a mean and needn't be a level. Weight in a distant band can pull a mark far out, and the centre too.", "Densities of states are of both spins, and are converged to about 5%, except beside narrow peaks and in dips. Those at the Fermi level are averaged over about 0.1 eV, so beside a steep edge they take in its tail.", "The rest of the states lies in shells that aren't named, such as most elements' outer s, or in no orbital, as between the atoms. Most metals' empty p shells aren't projected on, so their neighbours' counts and shares take in part of that weight.", "The d shells of La and Y are wide enough to take in part of the neighbours' states, so their weight in the filled states and at the Fermi level can be too high.", "The f shell of La is empty in the free atom, so its count is mixed in from other states, and its weight in the filled states and at the Fermi level depends much on the projection."], "structure": {"cell": {"a": 7.928, "c": 20.005}, "sites": [["La", "9d", 0.5, 0, 0.5], ["Y", "9e", 0.5, 0, 0], ["Mg", "3a", 0, 0, 0], ["S", "6c", 0, 0, 0.2567], ["S", "18h", 0.1618, 0.8382, 0.0747]], "relaxed_in": "r²SCAN", "starting_structure": "a calculated one from the Alexandria database"}, "values": {"filled_shells": {"La 5d": {"electrons_per_atom": 2.0, "centre_eV": null, "lower_mark_eV": null, "upper_mark_eV": -0.4}, "La 4f": {"electrons_per_atom": 0.2, "centre_eV": -3.0, "lower_mark_eV": -5.2, "upper_mark_eV": -0.2}, "Y 4d": {"electrons_per_atom": 2.0, "centre_eV": null, "lower_mark_eV": null, "upper_mark_eV": -0.5}, "S 3p": {"electrons_per_atom": 4.7, "centre_eV": -4.52, "lower_mark_eV": -5.8, "upper_mark_eV": -3.4}}, "states_at_the_fermi_level_per_eV_per_atom": 0.27, "mean_states_per_eV_per_atom_in_ranges_from_the_fermi_level": {"−1.5 to 0 eV": 0.18, "−0.3 to 0 eV": 0.24, "0 to 0.3 eV": 0.28, "0 to 1.5 eV": 0.6}, "shares_at_the_fermi_level_percent": {"La 5d": 44, "Y 4d": 32, "La 4f": 10, "S 3p": 8, "the rest": 6}, "states_at_the_fermi_level_per_eV_per_atom_of_its_element": {"La 5d": 0.6, "La 4f": 0.13, "Y 4d": 0.44, "S 3p": 0.041}}, "ground_state": {"method": "r²SCAN", "program": "our DFT code", "energy_above_hull_meV_per_atom": 26, "magnetic_order": "none"}, "notes_on_the_results": {"notes": ["Part of La 5d lies far down, among the s bands, which pull its lower mark down to −11.2 eV, and can pull its centre too, which comes out at −3.99 eV, so neither is given as a value.", "Part of Y 4d lies far down, among the s bands, which pull its lower mark down to −11.7 eV, and can pull its centre too, which comes out at −4.46 eV, so neither is given as a value.", "Within 1.5 eV of the Fermi level the density of states, per eV and atom and averaged over about 0.1 eV, is highest (1.73) at the upper end of that range. Unaveraged, it is under 0.002, as in a gap or a very light band, from about −2.97 to −1.42 eV."]}, "run_times": {"this_property": ["Our DFT code, r²SCAN single point with density of states (15 atoms, 6×6×6 k-mesh, 10×10×10 k-mesh for the density of states): 36 s on 16 vCPUs (AMD EPYC)."]}}